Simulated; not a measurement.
{"subject": "Diffusion of Nb in place of Si, with one Si vacancy, along the Σ5 (310)[001] symmetric tilt boundary of CoSi2 (fluorite)", "series": ["Vacancies, alone or with a guest, diffusing along the Σ5 (310)[001] symmetric tilt boundary of CoSi2 (fluorite), in which the moving element changes", "Diffusion of Nb in place of Si, with one Si vacancy, along grain boundaries of CoSi2 (fluorite), in which the boundary changes"], "method": "Plane-wave PAW r²SCAN, at a cutoff of 510 eV, with no spin–orbit coupling, zero-point energy, tunnelling or entropy. The periodic cell has 174 sites and one defect, 8.4 Å from its images. Its size is fixed, as are the atoms at its second boundary, 12.4 Å away. The perfect crystal's cell has 96 sites, and meshes that are about as dense. A learned potential proposed the defect's forms and the hops between them, some of several atoms at once, within about 4.5 Å of the boundary. An optimiser of ours then relaxed on r²SCAN's forces the forms that might be lowest, and the forms and saddles of the lowest routes, aiming at 0.03 eV/Å, on 4 k-points and with a Gaussian smearing of 0.25 eV. Those runs had no spin. It passed by those of the host's hops that the potential, corrected by the case's DFT results, put about 0.3 eV or more under their route's top. For some lesser hop it found only a path that stays under the route's top, and no saddle. Hops in which atoms pass from site to site in a ring round the cell, or that take an antisite about half its width from the rest of the defect, were left out. Each relaxed hop was traced from end to end, in steps that move no atom by more than about 1 Å, so a short one may have no points but its ends and its top. No frequencies were calculated. Each energy is a single point on 26 k-points, with a search for lower electronic states, extrapolated from a smearing of 0.15 eV. There the program solves a few k-points and interpolates to the rest, and the search's trials take a coarser mesh. The other methods are such single points on r²SCAN's deciding structures, on 26 k-points, scaled to their own volume of CoSi2: PBEsol (390 eV, lengths × 0.9993) and RPBE (390 eV, lengths × 1.0144). Lengths, charges and moments are r²SCAN's. A route is a chain of hops that carries Nb on without end, at least partly along the named direction, and its migration barrier is its highest point over that defect's lowest form. A guest and its vacancy or extra atom travel together, within about half the cell's width, so routes on which they part are left out. Of the host's atoms only Si was sent from site to site, so forms and routes with antisites weren't sought, though any that turned up count. They could raise or lower the barrier. Each migration barrier counts from the lowest state in its own cell, so where the boundary binds the mover it can have a higher one than the crystal and still carry more.", "known_errors": "In random cases without a gap, a second search, twice as hard and on another potential, changed the easiest direction's value by 0.03 eV on average (2% of the mean value), and by over 0.1 eV in 4 of 32, and the other direction's by 0.02 eV on average (1% of the mean value), and by over 0.1 eV in 3 of 32. In tests, mostly of metals' grain boundaries, a new search in a cell of about twice the area changed the easiest direction's value by 0.15 eV on average (8% of the mean value), and by over 0.1 eV in 7 of 12, and the other direction's by 0.13 eV on average (6% of the mean value), and by over 0.1 eV in 3 of 11. One ordered boundary or interface at 0 K isn't a real one, which is more disordered and has many routes. ", "lab_check": "Too few measurements could be compared to pass or fail our migration barriers in conducting compounds. The mean error of r²SCAN was 1.56 eV for 3 loosely measured activation energies of guests in films of TiN (205% of their size, with all of ours too high). Such measurements disagree widely, and a film may have open gaps between its grains.", "clean_boundary": {"method": "r²SCAN", "crystal": "fluorite", "sigma": 5, "disorientation_deg": 36.87, "energy_J_m2": 1.29, "excess_volume_A": 0.22, "roomiest_hole_radius_A": 2.49, "roomiest_hole_radius_in_the_bulk_A": 2.3, "repeat_in_coincidence_cells": 2, "found_by": "A search of 6,984 trials on interatomic potentials, ranked by the learned PET-MAD, varied the grains' slide, the boundary's number of atoms and its repeat, at the crystal's composition. r²SCAN relaxed the lowest candidates, and this is the lowest of those that ended soundly, or the simplest that ties with it. Another form lies within 3% of its energy."}, "doubts": ["At the boundary a lone Si vacancy's lowest form has antisites in r²SCAN. Those weren't sought systematically beside the guest, so the pair may be only metastable, and its values don't compare with that vacancy's."], "in_the_perfect_crystal": [{"defect": "Nb in place of Si, with one Si vacancy", "searched": {"PET-MAD": {"starts": 109, "forms": 17, "paths": 79}, "r²SCAN": {"forms": 3, "paths": 2}}, "forms": [{"form": "A", "Nb": {"neighbours_A": {"Co": [2.38, 2.38, 2.38, 2.38], "Si": [2.68, 2.68, 2.68, 2.75, 2.75, 2.75]}, "next_atom_beyond_those_A": 3.66, "Voronoi_volume_A3": 14.6, "from_the_nearest_Si_site_A": 0.13, "Bader_charge_e": 1.26}, "emptiest_Si_site_before_it_was_emptied": {"neighbours_A": {"Co": [2.3, 2.3, 2.3, 2.3], "Si": [2.66, 2.66, 2.66, 2.66, 2.66, 2.66]}, "next_atom_beyond_those_A": 3.76, "Voronoi_volume_A3": 13.5}, "nearest_atom_to_that_site_now_A": 2.09, "Nb_to_that_A": 4.48, "over_the_lowest_form_eV": {"r²SCAN": 0.0}}, {"form": "B", "Nb": {"neighbours_A": {"Co": [2.35, 2.35, 2.38, 2.38], "Si": [2.69, 2.69, 2.7, 2.71, 2.74, 2.74]}, "next_atom_beyond_those_A": 3.7, "Voronoi_volume_A3": 14.4, "from_the_nearest_Si_site_A": 0.07, "Bader_charge_e": 1.26}, "emptiest_Si_site_before_it_was_emptied": {"neighbours_A": {"Co": [2.3, 2.3, 2.3, 2.3], "Si": [2.66, 2.66, 2.66, 2.66, 2.66, 2.66]}, "next_atom_beyond_those_A": 3.76, "Voronoi_volume_A3": 13.5}, "nearest_atom_to_that_site_now_A": 2.15, "Nb_to_that_A": 3.7, "over_the_lowest_form_eV": {"r²SCAN": 0.38}}, {"form": "C", "Nb": {"neighbours_A": {"Co": [2.33, 2.33, 2.42, 2.43], "Si": [2.73, 2.73, 2.73, 2.73, 2.84]}, "next_atom_beyond_those_A": 3.6, "Voronoi_volume_A3": 15.9, "from_the_nearest_Si_site_A": 0.25, "Bader_charge_e": 1.26}, "emptiest_Si_site_before_it_was_emptied": {"neighbours_A": {"Co": [2.3, 2.3, 2.3, 2.3], "Si": [2.66, 2.66, 2.66, 2.66, 2.66, 2.66]}, "next_atom_beyond_those_A": 3.76, "Voronoi_volume_A3": 13.5}, "nearest_atom_to_that_site_now_A": 2.11, "Nb_to_that_A": 2.41, "over_the_lowest_form_eV": {"r²SCAN": 0.43}}], "main_hops": [{"hop": 1, "between_forms": ["C", "C"], "atoms_that_move_A": [["Nb", 2.15]], "Nb_at_the_top": {"neighbours_A": {"Co": [2.26, 2.26]}, "next_atom_beyond_those_A": 3.0, "Voronoi_volume_A3": 17.3, "Bader_charge_e": 1.26}, "top_over_its_two_ends_eV": {"r²SCAN": [1.22, 1.22]}, "top_over_the_lowest_form_eV": {"r²SCAN": 1.66}}, {"hop": 2, "between_forms": ["C", "B"], "atoms_that_move_A": [["Si", 2.74]], "Si_at_the_top": {"neighbours_A": {"Co": [2.11, 2.11]}, "next_atom_beyond_those_A": 2.68, "Voronoi_volume_A3": 15.7, "Bader_charge_e": 0.78}, "top_over_its_two_ends_eV": {"r²SCAN": [1.68, 1.74]}, "top_over_the_lowest_form_eV": {"r²SCAN": 2.12}}], "lowest_route_in_any_direction": {"hops_in_a_repeat": 6, "repeat_A": 3.76, "highest_hop": 2, "migration_barrier_eV": {"r²SCAN": 2.12, "PBEsol": 1.95, "RPBE": 1.88}}}], "at_the_boundary": [{"defect": "Nb in place of Si, with one Si vacancy", "searched": {"PET-MAD": {"starts": 675, "forms": 551, "paths": 731}, "r²SCAN": {"forms": 81, "paths": 46, "further_tops_looked_at": 39}}, "forms": [{"form": "A", "Nb": {"height_A": 0.01, "neighbours_A": {"Si": [2.52, 2.52, 2.55, 2.58, 2.59, 2.71, 2.73, 2.74, 2.81], "Co": [2.74, 2.74, 2.81, 2.85, 2.87]}, "next_atom_beyond_those_A": 4.32, "Voronoi_volume_A3": 13.3, "from_the_nearest_Si_site_A": 2.25, "Bader_charge_e": 1.08, "moment_muB": 0.01}, "emptiest_Si_site_before_it_was_emptied": {"height_A": 0.02, "neighbours_A": {"Co": [2.24, 2.26, 2.27], "Si": [2.42, 2.46, 2.46, 2.66]}, "next_atom_beyond_those_A": 2.93, "Voronoi_volume_A3": 13.5}, "nearest_atom_to_that_site_now_A": 1.95, "Nb_to_that_A": 3.87, "host_atoms_well_off_their_sites": 4, "over_the_lowest_form_eV": {"r²SCAN": 0.0}}, {"form": "B", "Nb": {"height_A": 1.34, "neighbours_A": {"Co": [2.49, 2.63, 2.8, 3.1], "Si": [2.6, 2.73, 2.86, 2.87, 2.87, 2.9, 3.13]}, "next_atom_beyond_those_A": 3.28, "Voronoi_volume_A3": 17.5, "from_the_nearest_Si_site_A": 0.91, "Bader_charge_e": 1.21}, "emptiest_Si_site_before_it_was_emptied": {"height_A": 0.96, "neighbours_A": {"Co": [2.18], "Si": [2.39, 2.44, 2.46, 2.51, 2.67, 2.7]}, "next_atom_beyond_those_A": 3.3, "Voronoi_volume_A3": 15.0}, "nearest_atom_to_that_site_now_A": 1.63, "Nb_to_that_A": 1.63, "over_the_lowest_form_eV": {"r²SCAN": 0.77}}, {"form": "C", "Nb": {"height_A": 1.01, "neighbours_A": {"Co": [2.37, 2.39, 2.44, 2.52], "Si": [2.58, 2.66, 2.68, 2.7, 2.72, 2.74]}, "next_atom_beyond_those_A": 3.38, "Voronoi_volume_A3": 14.4, "from_the_nearest_Si_site_A": 0.13, "Bader_charge_e": 1.25}, "emptiest_Si_site_before_it_was_emptied": {"height_A": 0.02, "neighbours_A": {"Co": [2.24, 2.26, 2.27], "Si": [2.42, 2.46, 2.46, 2.66]}, "next_atom_beyond_those_A": 2.93, "Voronoi_volume_A3": 13.5}, "nearest_atom_to_that_site_now_A": 2.16, "Nb_to_that_A": 4.56, "over_the_lowest_form_eV": {"r²SCAN": 1.44}}, {"form": "D", "Nb": {"height_A": 1.46, "neighbours_A": {"Co": [2.44, 2.58, 2.66], "Si": [2.65, 2.72, 2.73, 2.83, 2.86, 3.11]}, "next_atom_beyond_those_A": 3.2, "Voronoi_volume_A3": 17.5, "from_the_nearest_Si_site_A": 0.77, "Bader_charge_e": 1.22}, "emptiest_Si_site_before_it_was_emptied": {"height_A": 0.96, "neighbours_A": {"Co": [2.18], "Si": [2.39, 2.44, 2.46, 2.51, 2.67, 2.7]}, "next_atom_beyond_those_A": 3.3, "Voronoi_volume_A3": 15.0}, "nearest_atom_to_that_site_now_A": 1.69, "Nb_to_that_A": 1.69, "host_atoms_well_off_their_sites": 2, "over_the_lowest_form_eV": {"r²SCAN": 1.58}}, {"form": "E", "Nb": {"height_A": 1.63, "neighbours_A": {"Co": [2.43, 2.43, 2.49], "Si": [2.46, 2.7, 2.72, 2.79, 2.8, 2.9]}, "next_atom_beyond_those_A": 3.35, "Voronoi_volume_A3": 16.6, "from_the_nearest_Si_site_A": 0.38, "Bader_charge_e": 1.2, "moment_muB": -0.01}, "emptiest_Si_site_before_it_was_emptied": {"height_A": 0.01, "neighbours_A": {"Co": [2.25, 2.26, 2.31, 2.32], "Si": [2.42, 2.43, 2.67]}, "next_atom_beyond_those_A": 3.09, "Voronoi_volume_A3": 13.7}, "nearest_atom_to_that_site_now_A": 2.2, "Nb_to_that_A": 3.11, "over_the_lowest_form_eV": {"r²SCAN": 1.86}}, {"form": "F", "Nb": {"height_A": 1.15, "neighbours_A": {"Co": [2.32, 2.39, 2.44, 2.61], "Si": [2.62, 2.71, 2.74, 2.74, 2.84]}, "next_atom_beyond_those_A": 3.38, "Voronoi_volume_A3": 15.9, "from_the_nearest_Si_site_A": 0.15, "Bader_charge_e": 1.26}, "emptiest_Si_site_before_it_was_emptied": {"height_A": 1.95, "neighbours_A": {"Co": [2.29, 2.31, 2.38], "Si": [2.39, 2.55, 2.63, 2.64, 2.8, 2.82]}, "next_atom_beyond_those_A": 3.36, "Voronoi_volume_A3": 14.4}, "nearest_atom_to_that_site_now_A": 1.65, "Nb_to_that_A": 2.4, "host_atoms_well_off_their_sites": 1, "over_the_lowest_form_eV": {"r²SCAN": 2.28}}, {"form": "G", "Nb": {"height_A": 1.71, "neighbours_A": {"Co": [2.39, 2.42, 2.46], "Si": [2.51, 2.76, 2.8, 2.82, 2.95]}, "next_atom_beyond_those_A": 3.29, "Voronoi_volume_A3": 17.2, "from_the_nearest_Si_site_A": 0.27, "Bader_charge_e": 1.21}, "emptiest_Si_site_before_it_was_emptied": {"height_A": 1.15, "neighbours_A": {"Co": [2.27, 2.28, 2.33, 2.62], "Si": [2.5, 2.55, 2.63, 2.64, 2.65, 2.79]}, "next_atom_beyond_those_A": 3.55, "Voronoi_volume_A3": 13.5}, "nearest_atom_to_that_site_now_A": 2.18, "Nb_to_that_A": 2.37, "over_the_lowest_form_eV": {"r²SCAN": 2.32}}, {"form": "H", "Nb": {"height_A": 0.08, "neighbours_A": {"Si": [2.52, 2.52, 2.53, 2.56, 2.57, 2.6, 2.67], "Co": [2.71, 2.73, 2.78, 2.86, 2.88, 3.04]}, "next_atom_beyond_those_A": 3.89, "Voronoi_volume_A3": 13.7, "from_the_nearest_Si_site_A": 2.32, "Bader_charge_e": 1.05}, "emptiest_Si_site_before_it_was_emptied": {"height_A": 1.96, "neighbours_A": {"Co": [2.28, 2.29, 2.34], "Si": [2.44, 2.6, 2.61, 2.66, 2.76, 2.82]}, "next_atom_beyond_those_A": 3.18, "Voronoi_volume_A3": 14.3}, "nearest_atom_to_that_site_now_A": 1.85, "Nb_to_that_A": 2.54, "host_atoms_well_off_their_sites": 1, "over_the_lowest_form_eV": {"r²SCAN": 2.57}}, {"form": "I", "Nb": {"height_A": 0.98, "neighbours_A": {"Co": [2.39, 2.4, 2.43, 2.68], "Si": [2.55, 2.71, 2.72, 2.73, 2.84]}, "next_atom_beyond_those_A": 3.32, "Voronoi_volume_A3": 16.0, "from_the_nearest_Si_site_A": 0.31, "Bader_charge_e": 1.25}, "emptiest_Si_site_before_it_was_emptied": {"height_A": 0.07, "neighbours_A": {"Co": [2.33, 2.35, 2.37, 2.4], "Si": [2.46, 2.58, 2.67, 2.9, 2.9, 2.95]}, "next_atom_beyond_those_A": 3.34, "Voronoi_volume_A3": 13.3}, "nearest_atom_to_that_site_now_A": 2.34, "Nb_to_that_A": 2.6, "over_the_lowest_form_eV": {"r²SCAN": 2.6}}], "main_hops": [{"hop": 1, "between_forms": ["H", "B"], "atoms_that_move_A": [["Nb", 2.2], ["Si", 1.74]], "Nb_at_the_top": {"height_A": 0.02, "neighbours_A": {"Si": [2.54, 2.55, 2.57, 2.58, 2.58, 2.62, 2.71], "Co": [2.73, 2.79, 2.83, 2.85, 2.91, 3.07]}, "next_atom_beyond_those_A": 3.89, "Voronoi_volume_A3": 14.5, "Bader_charge_e": 1.06, "moment_muB": 0.01}, "top_over_its_two_ends_eV": {"r²SCAN": [0.16, 1.96]}, "top_over_the_lowest_form_eV": {"r²SCAN": 2.73}}, {"hop": 2, "between_forms": ["D", "E"], "atoms_that_move_A": [["Si", 2.02], ["Si", 1.94], ["Co", 1.2]], "Si_at_the_top": {"height_A": 0.92, "neighbours_A": {"Co": [2.22, 2.25, 2.46], "Si": [2.3, 2.42, 2.62, 2.82], "Nb": [2.68]}, "next_atom_beyond_those_A": 3.15, "Voronoi_volume_A3": 13.4, "Bader_charge_e": -0.14}, "top_over_its_two_ends_eV": {"r²SCAN": [1.21, 0.92]}, "top_over_the_lowest_form_eV": {"r²SCAN": 2.79}}, {"hop": 3, "between_forms": ["one that isn't listed", "one that isn't listed"], "atoms_that_move_A": [["Si", 2.37], ["Si", 0.91]], "Si_at_the_top": {"height_A": 1.34, "neighbours_A": {"Co": [2.12, 2.21]}, "next_atom_beyond_those_A": 2.59, "Voronoi_volume_A3": 17.2, "Bader_charge_e": 0.36}, "top_over_the_lowest_form_eV": {"r²SCAN": 3.04}}, {"hop": 4, "between_forms": ["F", "G"], "atoms_that_move_A": [["Nb", 2.23], ["Si", 1.18]], "Nb_at_the_top": {"height_A": 1.74, "neighbours_A": {"Co": [2.33, 2.52, 2.68], "Si": [2.73, 2.79, 2.79, 2.84, 2.95]}, "next_atom_beyond_those_A": 3.03, "Voronoi_volume_A3": 16.5, "Bader_charge_e": 1.27}, "top_over_its_two_ends_eV": {"r²SCAN": [0.77, 0.73]}, "top_over_the_lowest_form_eV": {"r²SCAN": 3.06}}, {"hop": 5, "between_forms": ["C", "I"], "atoms_that_move_A": [["Si", 2.76]], "Si_at_the_top": {"height_A": 0.06, "neighbours_A": {"Si": [2.46, 2.95, 2.97, 3.0], "Co": [2.53, 2.54, 2.66, 2.77, 2.83, 2.89]}, "next_atom_beyond_those_A": 3.14, "Voronoi_volume_A3": 16.2, "Bader_charge_e": 0.15}, "top_over_its_two_ends_eV": {"r²SCAN": [1.68, 0.52]}, "top_over_the_lowest_form_eV": {"r²SCAN": 3.12}}], "lowest_route_along_[001]": {"hops_in_a_repeat": 21, "repeat_A": {"[001]": 10.63, "[1-30]": 0.0}, "highest_hop": 2, "migration_barrier_eV": {"r²SCAN": 2.79, "PBEsol": 2.56, "RPBE": 2.48}}, "lowest_route_along_[1-30]": {"hops_in_a_repeat": 31, "repeat_A": {"[001]": 0.0, "[1-30]": 8.41}, "highest_hop": 5, "migration_barrier_eV": {"r²SCAN": 3.12, "PBEsol": 2.76, "RPBE": 2.67}}}], "result": {"in the perfect crystal": {"migration_barrier_eV": {"r²SCAN": 2.12, "PBEsol": 1.95, "RPBE": 1.88}}, "along [001]": {"migration_barrier_eV": {"r²SCAN": 2.79, "PBEsol": 2.56, "RPBE": 2.48}}, "along [1-30]": {"migration_barrier_eV": {"r²SCAN": 3.12, "PBEsol": 2.76, "RPBE": 2.67}}, "segregation_energy_eV_negative_if_bound": {"r²SCAN": -2.81, "PBEsol": -2.6, "RPBE": -2.28}, "easiest_top_over_the_lowest_state_in_the_perfect_crystal_eV": {"r²SCAN": -0.02, "PBEsol": -0.04, "RPBE": 0.2}, "easiest_direction_less_the_perfect_crystal_eV": {"r²SCAN": 0.67, "PBEsol": 0.62, "RPBE": 0.6}, "agreement": "The methods agree on the sign. In r²SCAN, PBEsol and RPBE the migration barrier is higher along the boundary. They span 0.07 eV, or 10% of the largest.", "with_the_segregation_energy_counted": {"about": "That difference plus the segregation energy is the change in the activation energy of the flux that this defect carries, while it's dilute and in equilibrium with the perfect crystal. A strongly bound one soon fills its sites, and then gains less. Another defect may carry more.", "easiest_direction_less_the_perfect_crystal_eV": {"r²SCAN": -2.14, "PBEsol": -1.98, "RPBE": -1.68}, "agreement": "The methods agree on the sign. In r²SCAN, PBEsol and RPBE that flux has a lower activation energy along the boundary. They span 0.46 eV, or 21% of the largest."}, "log10_rates": {"about": "The common logarithm of (kT/h) exp(−E/kT), per second, with that migration barrier as E. The prefactor is assumed, and entropies and correlation are left out, so it may be off by a few powers of ten. It's for a defect that is already there.", "at_100_C": {"easiest direction": {"r²SCAN": -24.8, "PBEsol": -21.7, "RPBE": -20.6, "spread": 4.2}, "perfect crystal": {"r²SCAN": -15.7, "PBEsol": -13.4, "RPBE": -12.5, "spread": 3.2}}, "at_400_C": {"easiest direction": {"r²SCAN": -7.7, "PBEsol": -6.0, "RPBE": -5.4, "spread": 2.3}, "perfect crystal": {"r²SCAN": -2.7, "PBEsol": -1.5, "RPBE": -0.9, "spread": 1.8}}}}, "structures": {"of": "Nb in place of Si, with one Si vacancy, at the boundary, relaxed in r²SCAN", "cell_A": [[10.6311, 0.0, 0.0], [0.0, 8.4046, 0.0], [0.0, 0.0, 24.8159]], "boundary_at_z_A": 12.41, "symbols": "Co Co Co Co Co Co Co Co Co Co Si Si Si Si Si Si Si Si Si Si Si Si Si Si Si Si Si Si Si Si Co Co Co Co Co Co Co Co Co Co Co Co Co Co Co Co Co Co Co Co Co Co Co Co Co Co Co Co Co Co Co Co Co Co Co Co Co Co Co Co Co Co Co Co Co Co Co Co Si Si Si Si Si Si Si Si Si Si Si Si Si Si Si Si Si Si Si Si Si Si Si Si Si Si Si Si Si Si Si Si Si Si Si Si Si Si Si Si Si Si Si Si Si Si Si Si Si Si Si Si Si Si Si Si Si Si Si Si Si Si Si Si Si Si Si Si Si Si Si Si Si Si Si Si Si Si Si Si Si Si Si Si Si Si Si Si Si Si Si Si Si Si Nb", "lowest_form_A": [[2.72, 0.79, 0.03], [8.02, 0.85, 0.06], [5.47, 6.51, 1.22], [7.83, 4.4, 1.83], [2.63, 4.32, 1.97], [8.08, 4.06, 22.85], [5.45, 6.57, 23.54], [0.08, 6.29, 23.7], [10.61, 3.74, 24.37], [4.04, 4.79, 24.64], [3.66, 7.07, 0.01], [0.06, 6.96, 0.96], [9.3, 2.71, 1.14], [1.3, 2.67, 1.15], [3.94, 2.69, 1.15], [6.72, 2.5, 1.17], [1.42, 0.26, 1.95], [9.24, 0.24, 1.96], [4.04, 0.05, 1.97], [6.64, 0.03, 1.98], [1.36, 8.12, 22.98], [9.35, 8.11, 22.99], [9.25, 2.19, 23.51], [1.4, 2.17, 23.52], [6.73, 2.35, 23.58], [3.94, 2.54, 23.59], [6.38, 4.64, 24.62], [8.87, 5.31, 24.75], [1.8, 5.15, 24.79], [7.25, 7.15, 24.79], [5.32, 1.78, 2.72], [10.61, 1.85, 2.81], [2.65, 7.72, 3.64], [8.02, 7.73, 3.68], [10.6, 5.19, 4.47], [5.31, 5.15, 4.56], [8.0, 2.67, 5.32], [2.63, 2.65, 5.34], [10.65, 0.14, 6.25], [5.33, 0.16, 6.15], [2.62, 6.03, 7.05], [8.02, 6.04, 7.05], [0.01, 3.51, 7.96], [5.32, 3.54, 7.78], [2.72, 0.96, 8.77], [7.98, 0.99, 8.77], [0.02, 6.81, 9.74], [5.32, 7.04, 9.52], [7.75, 4.3, 10.42], [2.85, 4.27, 10.48], [5.37, 2.1, 11.21], [10.72, 1.86, 11.22], [-1.2, 3.65, 12.23], [5.36, 4.59, 11.99], [7.9, 7.47, 12.44], [2.78, 7.48, 12.45], [5.34, 1.57, 13.47], [2.56, 4.01, 14.27], [7.95, 4.04, 14.38], [5.3, 6.58, 15.21], [0.0, 6.65, 15.04], [7.94, 0.7, 16.05], [2.68, 0.72, 16.02], [-0.02, 3.25, 16.9], [5.29, 3.24, 16.85], [2.65, 5.76, 17.71], [7.97, 5.78, 17.73], [0.01, 8.26, 18.53], [5.31, 8.28, 18.62], [7.95, 2.39, 19.42], [2.66, 2.37, 19.41], [10.61, 4.88, 20.22], [5.31, 4.89, 20.3], [8.02, 7.47, 21.15], [2.67, 7.45, 21.16], [10.63, 1.37, 21.95], [5.31, 1.63, 22.04], [2.46, 4.04, 22.77], [9.27, 6.0, 2.79], [1.36, 5.99, 2.83], [3.97, 5.97, 2.88], [6.69, 6.01, 3.0], [9.25, 3.53, 3.61], [6.63, 3.48, 3.66], [1.33, 3.51, 3.66], [3.98, 3.47, 3.68], [1.3, 0.98, 4.51], [3.99, 0.99, 4.49], [6.65, 0.99, 4.49], [9.34, 0.99, 4.54], [1.32, 6.87, 5.35], [3.97, 6.87, 5.34], [9.33, 6.88, 5.37], [6.67, 6.88, 5.38], [1.3, 4.34, 6.19], [9.33, 4.34, 6.2], [3.92, 4.35, 6.17], [6.7, 4.36, 6.18], [9.31, 1.84, 7.07], [1.34, 1.82, 7.08], [3.98, 1.82, 7.01], [6.67, 1.82, 7.01], [1.32, 7.7, 7.97], [9.34, 7.7, 7.97], [3.99, 7.72, 7.81], [6.68, 7.75, 7.84], [9.27, 5.17, 8.74], [1.38, 5.16, 8.74], [6.62, 5.23, 8.66], [4.02, 5.23, 8.67], [9.29, 2.74, 9.71], [4.05, 2.66, 9.46], [1.41, 2.67, 9.57], [6.61, 2.66, 9.42], [4.05, 0.27, 10.63], [6.64, 0.26, 10.6], [9.19, 0.18, 10.46], [1.51, 0.18, 10.48], [1.52, 5.97, 11.14], [9.22, 5.8, 11.18], [4.03, 6.16, 11.1], [6.67, 6.18, 11.08], [3.72, 3.17, 12.53], [1.28, 3.69, 12.19], [7.14, 3.18, 12.43], [10.49, 1.79, 13.41], [1.46, 5.8, 13.58], [9.26, 5.63, 13.55], [6.63, 5.76, 13.56], [4.04, 5.72, 13.55], [9.08, 8.26, 14.36], [1.53, 8.31, 14.35], [6.6, 8.26, 14.31], [4.04, 8.28, 14.3], [1.34, 2.4, 15.28], [9.2, 2.44, 15.33], [6.6, 2.38, 15.18], [4.0, 2.39, 15.15], [1.31, 4.93, 16.04], [3.94, 4.89, 16.02], [9.3, 4.95, 16.06], [6.65, 4.9, 16.05], [9.31, 7.43, 16.86], [6.6, 7.44, 16.9], [4.0, 7.44, 16.9], [1.32, 7.43, 16.84], [9.28, 1.54, 17.74], [6.62, 1.56, 17.73], [1.33, 1.55, 17.72], [3.99, 1.55, 17.72], [9.26, 4.07, 18.56], [1.34, 4.06, 18.56], [6.62, 4.08, 18.56], [3.98, 4.07, 18.57], [1.34, 6.59, 19.42], [9.3, 6.6, 19.41], [6.65, 6.6, 19.45], [3.98, 6.58, 19.44], [9.31, 0.7, 20.21], [1.34, 0.67, 20.23], [6.63, 0.72, 20.28], [4.0, 0.72, 20.3], [1.28, 3.16, 21.06], [9.32, 3.18, 21.08], [3.92, 3.25, 21.09], [6.68, 3.25, 21.11], [1.32, 5.75, 21.85], [6.72, 5.71, 21.88], [9.33, 5.73, 21.91], [3.96, 5.67, 22.04], [6.66, 8.32, 22.75], [4.03, 8.32, 22.78], [10.62, -0.6, 12.42]], "top_of_the_easiest_route_A": [[2.72, 0.79, 0.03], [8.02, 0.85, 0.06], [5.47, 6.51, 1.22], [7.83, 4.4, 1.83], [2.63, 4.32, 1.97], [8.08, 4.06, 22.85], [5.45, 6.57, 23.54], [0.08, 6.29, 23.7], [10.61, 3.74, 24.37], [4.04, 4.79, 24.64], [3.66, 7.07, 0.01], [0.06, 6.96, 0.96], [9.3, 2.71, 1.14], [1.3, 2.67, 1.15], [3.94, 2.69, 1.15], [6.72, 2.5, 1.17], [1.42, 0.26, 1.95], [9.24, 0.24, 1.96], [4.04, 0.05, 1.97], [6.64, 0.03, 1.98], [1.36, 8.12, 22.98], [9.35, 8.11, 22.99], [9.25, 2.19, 23.51], [1.4, 2.17, 23.52], [6.73, 2.35, 23.58], [3.94, 2.54, 23.59], [6.38, 4.64, 24.62], [8.87, 5.31, 24.75], [1.8, 5.15, 24.79], [7.25, 7.15, 24.79], [5.31, 1.77, 2.72], [10.6, 1.85, 2.8], [2.65, 7.7, 3.63], [8.0, 7.71, 3.68], [10.59, 5.17, 4.45], [5.29, 5.12, 4.56], [7.94, 2.63, 5.32], [2.65, 2.62, 5.34], [10.63, 0.1, 6.16], [5.28, 0.11, 6.2], [2.64, 5.99, 7.03], [7.96, 5.97, 7.03], [-0.01, 3.47, 7.83], [5.28, 3.46, 7.91], [2.58, 0.92, 8.81], [7.95, 0.87, 8.72], [-0.03, 6.92, 9.54], [5.28, 6.76, 9.61], [8.05, 4.22, 10.38], [2.53, 4.26, 10.47], [5.3, 1.84, 11.19], [10.31, 1.93, 11.32], [0.12, 4.6, 12.17], [6.35, 3.92, 12.38], [7.91, 7.51, 12.34], [2.64, 7.52, 12.42], [5.23, 1.83, 13.58], [2.6, 4.04, 14.22], [8.11, 4.1, 14.29], [5.32, 6.65, 15.12], [0.04, 6.74, 15.15], [7.97, 0.79, 15.96], [2.7, 0.76, 16.06], [0.04, 3.3, 16.92], [5.33, 3.35, 16.89], [2.7, 5.81, 17.71], [7.99, 5.84, 17.71], [0.01, 8.31, 18.55], [5.35, 8.32, 18.59], [7.97, 2.43, 19.42], [2.68, 2.41, 19.42], [10.63, 4.91, 20.22], [5.33, 4.93, 20.32], [8.03, 7.49, 21.15], [2.68, 7.47, 21.16], [10.63, 1.38, 21.96], [5.32, 1.64, 22.03], [2.46, 4.05, 22.77], [9.26, 5.99, 2.78], [1.35, 5.98, 2.82], [3.98, 5.96, 2.87], [6.67, 5.99, 3.01], [9.23, 3.51, 3.62], [6.61, 3.47, 3.66], [1.34, 3.5, 3.66], [3.97, 3.46, 3.67], [1.31, 0.96, 4.49], [3.99, 0.96, 4.49], [6.61, 0.95, 4.5], [9.31, 0.98, 4.51], [1.32, 6.83, 5.32], [3.96, 6.83, 5.34], [9.29, 6.84, 5.36], [6.63, 6.84, 5.38], [1.31, 4.32, 6.15], [9.29, 4.31, 6.15], [3.95, 4.29, 6.21], [6.62, 4.29, 6.22], [9.27, 1.77, 7.01], [1.32, 1.78, 7.03], [3.93, 1.77, 7.07], [6.63, 1.77, 7.04], [1.31, 7.67, 7.85], [9.28, 7.66, 7.83], [3.96, 7.67, 7.88], [6.59, 7.63, 7.9], [9.3, 5.15, 8.68], [1.29, 5.16, 8.68], [6.67, 5.11, 8.71], [3.91, 5.11, 8.72], [9.27, 2.59, 9.42], [3.93, 2.64, 9.55], [1.21, 2.61, 9.58], [6.63, 2.59, 9.53], [4.0, 0.08, 10.36], [6.63, 0.07, 10.46], [9.21, 0.08, 10.57], [1.21, 0.21, 10.58], [1.36, 6.14, 11.1], [9.25, 6.01, 11.1], [3.89, 5.99, 11.15], [6.67, 5.85, 11.16], [4.11, 3.72, 12.26], [1.72, 2.9, 12.21], [9.98, 2.83, 13.32], [3.41, 1.2, 12.39], [7.94, 2.54, 12.04], [1.35, 5.87, 13.57], [9.33, 5.9, 13.55], [6.75, 5.82, 13.58], [3.92, 5.87, 13.59], [1.44, 8.33, 14.34], [6.63, 8.42, 14.22], [4.06, 8.39, 14.39], [1.35, 2.42, 15.26], [9.21, 2.52, 15.47], [6.63, 2.53, 15.2], [3.98, 2.49, 15.3], [1.35, 4.99, 16.03], [3.97, 4.97, 16.02], [9.34, 5.03, 16.04], [6.7, 4.99, 16.02], [9.31, 7.54, 16.8], [6.65, 7.52, 16.84], [4.04, 7.49, 16.9], [1.36, 7.48, 16.88], [9.3, 1.58, 17.77], [6.65, 1.61, 17.7], [1.35, 1.59, 17.74], [4.03, 1.61, 17.74], [9.29, 4.13, 18.56], [1.38, 4.12, 18.57], [6.66, 4.15, 18.58], [4.0, 4.12, 18.6], [1.35, 6.62, 19.42], [9.32, 6.63, 19.41], [6.67, 6.64, 19.44], [4.01, 6.63, 19.45], [9.3, 0.73, 20.22], [1.37, 0.7, 20.24], [6.65, 0.75, 20.28], [4.02, 0.74, 20.29], [1.29, 3.18, 21.06], [9.34, 3.2, 21.08], [3.95, 3.27, 21.11], [6.69, 3.27, 21.12], [1.34, 5.77, 21.85], [6.74, 5.73, 21.89], [9.33, 5.74, 21.91], [3.96, 5.68, 22.04], [6.66, 8.32, 22.75], [4.03, 8.33, 22.78], [9.42, 0.28, 13.93]]}, "run_times": ["search for forms and paths on the learned potential PET-MAD (173 atoms): 17,374 s on 16 vCPUs (AMD EPYC 9755).", "r²SCAN relaxations of forms, paths and saddles in the DFT code, 28 runs (173 atoms): 15 to 254 s each on one H100.", "force constants on the learned potential PET-MAD, from which DFT's optimiser starts, 24 runs (173 atoms): 77 to 856 s each on 8 vCPUs (AMD EPYC 9755).", "search for forms and paths on the learned potential PET-MAD, 15 runs (95 to 173 atoms): 1 to 3,455 s each on 8 vCPUs (AMD EPYC 9755).", "r²SCAN single point, with a search for lower electronic states, in the DFT code, 14 runs (173 atoms): 45 to 71 s each on one H100.", "PBEsol stresses of the perfect crystal, for its lattice, in the DFT code (3 atoms): 6 s on 16 vCPUs (AMD EPYC).", "PBEsol single point, with a search for lower electronic states, in the DFT code, 4 runs (173 atoms): 21 to 23 s each on one H100.", "RPBE stresses of the perfect crystal, for its lattice, in the DFT code (3 atoms): 6 s on 16 vCPUs (AMD EPYC).", "RPBE single point, with a search for lower electronic states, in the DFT code, 4 runs (173 atoms): 22 to 30 s each on one H100.", "r²SCAN single point, with a search for lower electronic states, in the DFT code (174 atoms): 42 s on one H200.", "PBEsol single point, with a search for lower electronic states, in the DFT code (174 atoms): 25 s on one H200.", "RPBE single point, with a search for lower electronic states, in the DFT code (174 atoms): 19 s on one H200.", "r²SCAN relaxations of forms, paths and saddles in the DFT code, 4 runs (95 atoms): 348 to 577 s each on 8 vCPUs (AMD EPYC 9755).", "r²SCAN single point, with a search for lower electronic states, in the DFT code, 6 runs (95 to 96 atoms): 340 to 853 s each on 8 vCPUs (AMD EPYC, AMD EPYC 9755).", "PBEsol single point, with a search for lower electronic states, in the DFT code, 3 runs (95 to 96 atoms): 149 to 289 s each on 8 vCPUs (AMD EPYC, AMD EPYC 9755).", "RPBE single point, with a search for lower electronic states, in the DFT code, 3 runs (95 to 96 atoms): 137 to 271 s each on 8 vCPUs (AMD EPYC, AMD EPYC 9755)."]}